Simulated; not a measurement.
{"formula": "YCoO3", "space_group": "Pnma", "property": "Seebeck coefficient against doping and temperature", "of": {"carriers": "holes"}, "method": {"name": "Boltzmann equation at a constant relaxation time, on HSE06's bands with spin–orbit coupling, as our own script fitted them to its levels and r²SCAN's", "program": "The DFT code and BoltzTraP2 26.3.1", "known_error": "In our only tests with gaps over 1 eV in r²SCAN, on three oxides and TiCoSb, whose gaps reach 2.2 eV, it fell short of all 14 measured coefficients, typically by a third."}, "notes": ["BoltzTraP2 interpolated the bands from 247 k-points that symmetry leaves distinct, and misses further points near the edges by about 1 meV.", "Each mass is that of one parabolic band with as many holes and the same conductivity or Seebeck coefficient.", "The values without an axis are for grains of all orientations side by side.", "While one sign of carrier conducts, the coefficient depends on how the relaxation time changes with energy, and not on its length. The second set of values has scattering in proportion to the density of states, which in doped crystals missed measurements by more, nearly always falling short, and sometimes had the wrong sign.", "Doping only moves the Fermi level in the static crystal's bands, which is crude at 10²¹ per cm³. Phonon drag and polarons are left out, and whether the crystal can be so doped or so heated isn't calculated.", "The remaining notes are on the crystal's structure and ground state.", "A real form can lie above another if it is made at high pressure or temperature. DFT can also misrank two forms, as r²SCAN puts rutile above anatase, and hcp Co above bcc.", "In a compound of low-spin Fe, Co or Ni without moments, the gap in r²SCAN+U can be too wide as well as too narrow."], "caution": "Some of these results are doubtful; see the notes after them.", "structure": {"cell": {"a": 5.404, "b": 7.372, "c": 5.145}, "sites": [["Y", "4c", 0.0678, 0.25, 0.4825], ["Co", "4a", 0, 0, 0], ["O", "4c", 0.4737, 0.25, 0.5961], ["O", "8d", 0.2004, 0.5488, 0.6956]], "relaxed_in": "r²SCAN+U (U = 2.3 eV on Co)", "starting_structure": "a calculated one from the Materials Project"}, "values": {"net_doping_per_cm3": [1e+18, 1e+19, 1e+20, 1e+21], "seebeck_coefficient_microvolt_per_K": {"300 K": [804, 606, 408, 213], "600 K": [871, 673, 475, 277], "900 K": [909, 711, 512, 314]}, "seebeck_coefficient_with_scattering_by_density_of_states_microvolt_per_K": {"300 K": [705, 507, 311, 136], "600 K": [822, 623, 426, 233], "900 K": [880, 682, 484, 288]}, "seebeck_coefficient_by_axis_microvolt_per_K": {"a": {"300 K": [804, 606, 408, 213], "600 K": [871, 672, 474, 276], "900 K": [910, 712, 514, 316]}, "b": {"300 K": [792, 594, 396, 200], "600 K": [860, 662, 463, 266], "900 K": [904, 706, 508, 310]}, "c": {"300 K": [824, 626, 428, 235], "600 K": [887, 689, 490, 292], "900 K": [913, 715, 516, 317]}}, "conductivity_over_relaxation_time_1e18_per_ohm_m_s": {"300 K": [0.0059, 0.059, 0.59, 5.4], "600 K": [0.0035, 0.035, 0.35, 3.3], "900 K": [0.0026, 0.026, 0.25, 2.5]}, "conductivity_over_relaxation_time_by_axis_1e18_per_ohm_m_s": {"a": {"300 K": [0.006, 0.06, 0.59, 5.4], "600 K": [0.0035, 0.035, 0.35, 3.3], "900 K": [0.0026, 0.026, 0.26, 2.5]}, "b": {"300 K": [0.0074, 0.074, 0.73, 6.5], "600 K": [0.0039, 0.039, 0.39, 3.7], "900 K": [0.0028, 0.028, 0.27, 2.7]}, "c": {"300 K": [0.0044, 0.044, 0.44, 4.1], "600 K": [0.0031, 0.031, 0.31, 3.0], "900 K": [0.0024, 0.024, 0.23, 2.3]}}, "fermi_level_below_the_valence_band_top_eV": {"300 K": [-0.18, -0.12, -0.06, 0.0], "600 K": [-0.43, -0.31, -0.19, -0.07], "900 K": [-0.69, -0.51, -0.33, -0.15]}, "conductivity_mass_in_electron_masses": {"300 K": [4.8, 4.8, 4.8, 5.3], "600 K": [8.1, 8.1, 8.1, 8.5], "900 K": [11, 11, 11, 11]}, "seebeck_mass_in_electron_masses": {"300 K": [11, 11, 11, 11], "600 K": [9.3, 9.3, 9.3, 9.1], "900 K": [8.3, 8.3, 8.3, 8.2]}, "highest_power_factor_over_relaxation_time_1e10_W_per_m_K2_s": {"300 K": 24, "600 K": 26, "900 K": 24}, "doping_at_that_power_factor_per_cm3": {"300 K": 1e+21, "600 K": 1e+21, "900 K": 1e+21}, "seebeck_coefficient_at_that_power_factor_microvolt_per_K": {"300 K": 213, "600 K": 277, "900 K": 314}, "gap_of_these_bands_eV": 3.15}, "ground_state": {"method": "r²SCAN+U", "program": "dft", "energy_above_hull_meV_per_atom": 17, "magnetic_order": "none"}, "notes_on_the_results": {"notes": ["The bands are r²SCAN's, corrected by a fit to HSE06's own levels at 64 k-points. Near the edges the fit misses a point that is left out of it by about 25 meV, on average.", "The bands have a gap of 3.15 eV, against a gap of 1.01 eV in r²SCAN with spin–orbit coupling.", "Within 0.3 eV of their top, the valence bands have maxima at a point near k = (0, 0.35, 0.25) (4 valleys), at the zone-boundary point k = (0.5, 0, 0.5) (one valley, shared by 2 bands, 0.02 eV lower), at the zone-boundary point k = (0, 0.5, 0.5) (one valley, 0.08 eV lower), at the zone-boundary point k = (0.5, 0, 0.5) (one valley, shared by 2 bands, 0.10 eV lower) and further off at other points. Here k is in the reciprocal axes of the conventional cell. Near the valence band's top the fit misses one of HSE06's own levels by 109 meV, so a valley there may be only the fit's, and the holes' masses and coefficients may be well off. Valleys with a barrier of under 15 meV between them count as one.", "The highest power factor is sought among the dopings of 10¹⁷ to 10²¹ per cm³ that give the coefficient the carriers' own sign, and leave the Fermi level within 0.5 eV of the gap. At 300, 600 and 900 K it is still rising at one of those limits.", "The remaining notes are on the crystal's structure and ground state.", "The crystal lies 17 meV per atom above another structure of this formula, one from our own calculations in space group P2_1/m."]}, "run_times": {"this_property": ["r²SCAN single point, 2 runs (20 atoms): 13 s (54 k-points) and 22 s (200 k-points) on 4 vCPUs (AMD EPYC).", "r²SCAN single point with band energies (20 atoms, 54 k-points, bands at 80 k-points): 9 s on 16 vCPUs (AMD EPYC).", "r²SCAN single point with band energies (20 atoms, 54 k-points, bands at 24 k-points): 15 s on 4 vCPUs (AMD EPYC).", "r²SCAN+SOC single point with band energies, 7 runs (20 atoms, 54 k-points): from 13 s (bands at 10 k-points) to 33 s (bands at 58 k-points) on 16 vCPUs (AMD EPYC), summing to 2.8 min.", "Gaussian-process model of a hybrid's correction to the bands, 5 runs: 1 to 3 s each on 4 vCPUs (AMD EPYC), summing to 11 s.", "HSE06+SOC single point with band energies, 8 runs (20 atoms, 24 k-points, light settings): from 64 s (bands at 6 k-points) to 87 s (bands at 9 k-points) on 32 vCPUs (AMD EPYC), summing to 9.9 min.", "BoltzTraP2, band interpolation and Boltzmann transport (20 atoms, 19 bands, 247 irreducible k-points): 7 s on 4 vCPUs (AMD EPYC).", "BoltzTraP2, band interpolation and search for valleys (20 atoms, 19 bands, 247 irreducible k-points): 3 s on 4 vCPUs (AMD EPYC).", "Together these used 6.2 vCPU-hours."]}}